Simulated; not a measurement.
{"formula": "Ba2MgWN4", "space_group": "Pmmn", "property": "orbital make-up of the electronic states", "method": {"name": "r²SCAN, with Löwdin's projections of the states", "program": "our DFT code", "known_error": "In our tests on 61 crystals, our DFT code and VASP agreed within 0.05 eV on a centre and 1 point on a share nine times in ten, but another choice of orbitals often changes a share by 10 to 60% of itself, and typically moves a centre by 0.1 eV, or by 0.3 for an early metal's d and 0.7 for a metal's p."}, "notes": ["Our DFT code projects the states on free atoms' orbitals, made orthogonal by Löwdin's method, and our own script averages over energy, so counts and shares are approximate.", "A shell's centre is the mean energy of the middle 80% of its filled states, over all its element's atoms, and its marks are the means around their 10% and 90% points. Its count includes its share of the bonds, so a formally empty shell has one too.", "What a shell has below the lowest energy that is counted, as in the 2s bands of N, O and F, is left out, so its count can be short.", "Energies are from the valence-band top, and states are counted down to −12 eV, or −17 for Ba 5p. A shell may have gaps between its marks, so its centre is a mean and needn't be a level. Weight in a distant band can pull a mark far out, and the centre too.", "The shares of the highest filled and the lowest empty state are means over any states that are degenerate with them. Those within 0.3 eV can differ, since a flatter band nearby can outweigh that state.", "The rest of the states lies in shells that aren't named, such as most elements' outer s, or in no orbital, as between the atoms. At the lowest empty state it is so large that the named shells are a poor description. Most metals' empty p shells aren't projected on, so their neighbours' counts and shares take in part of that weight.", "The empty d shell of Ba is projected on for the shares, and not for the counts.", "The d shell of Ba is wide enough to take in part of the neighbours' states, so its weight in the filled states can be too high.", "These states are calculated without spin–orbit coupling, which would split Ba 5p and W 5d.", "The remaining notes are on the crystal's structure and ground state.", "The gap in r²SCAN is typically 20 to 30% too narrow, by our tests."], "values": {"filled_shells": {"Ba 5p": {"electrons_per_atom": 6.0, "centre_eV": -12.17, "lower_mark_eV": -13.8, "upper_mark_eV": -11.1}, "W 5d": {"electrons_per_atom": 3.7, "centre_eV": -3.5, "lower_mark_eV": -5.3, "upper_mark_eV": -2.9}, "N 2p": {"electrons_per_atom": 4.5, "centre_eV": -2.14, "lower_mark_eV": -3.9, "upper_mark_eV": -0.6}}, "shares_within_0.3_eV_of_the_valence_band_top_percent": {"N 2p": 92, "Ba 5d": 3, "W 5d": 1, "the rest": 5}, "shares_within_0.3_eV_of_the_conduction_band_bottom_percent": {"Ba 5d": 46, "W 5d": 12, "N 2p": 4, "the rest": 38}, "shares_of_the_highest_filled_state_percent": {"N 2p": 92, "Ba 5d": 3, "W 5d": 1, "the rest": 4}, "shares_of_the_lowest_empty_state_percent": {"Ba 5d": 51, "N 2p": 3, "W 5d": 1, "the rest": 45}}, "structure": {"origin_choice": 2, "cell": {"a": 6.089, "b": 7.202, "c": 6.541}, "sites": [["Ba", "4e", 0.25, -0.0004, 0.2453], ["Mg", "2a", 0.25, 0.25, 0.6912], ["W", "2b", 0.25, 0.75, 0.6872], ["N", "4e", 0.25, 0.5237, 0.8342], ["N", "4f", 0.5078, 0.25, 0.4851]], "relaxed_in": "r²SCAN", "starting_structure": "a calculated one from the Alexandria database"}, "ground_state": {"method": "r²SCAN", "program": "our DFT code", "energy_above_hull_meV_per_atom": 39, "magnetic_order": "none"}, "notes_on_the_results": {"notes": ["The highest energy at which Ba 5p holds most of the states is −11.21 eV, and the next band begins 6.60 eV above that."]}, "run_times": {"this_property": ["Our DFT code, r²SCAN single point with density of states, 2 runs (16 atoms, 4×4×4 k-mesh, 648-point k-mesh for the density of states): 19 to 29 s each on 16 vCPUs (AMD EPYC).", "Of these, the runs added for the analysis of the shells (methods run: r²SCAN) used 5.1 vCPU-minutes.", "Of these, the runs added for the analysis of the band edges (methods run: r²SCAN) used 7.7 vCPU-minutes.", "A calculation may also rest on runs that weren't added for it."]}}